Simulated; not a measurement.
{"material": "Pm-3m ErMg(110) on R-3m Bi₃Se₄(0001)", "family": "joints between two conductors", "design": {"substrate": "Bi3Se4", "film": "ErMg", "fit": 1}, "method": "One abrupt interface between two stoichiometric slabs in vacuum, at 0 K, with the film strained to the substrate. Each crystal was relaxed beforehand in r²SCAN+rVV10 in VASP. The learned potential PET-MAD ranked its faces and endings, and with D3 chose the arrangement, and but for a ferromagnet set the film's thinning and inner displacements and each slab's far face, which DFT holds as they are. r²SCAN+rVV10 in our DFT code (PAW, 480 eV, dipole correction) relaxed up to 6 Å on each side of the interface, and the same atoms of each slab alone, for up to three pairs of endings. The values are those of the pair with the highest work of separation less what its two cuts cost in the potential.", "check_against_measurements": {"summary": "The works were compared with published values for 30 pairs. The 6 pairs of solid elements, whose values rest on estimated surface energies, were 0.27 J/m² off (root mean square), but the 24 of a metal on a carbide, nitride or boride, mostly measured as liquid drops and then raised by 28% (the median by which the solid metals' calculated surface energies exceed their liquids' measured surface tensions), were 1.3 J/m² too high on average, and their differences hardly beat predicting none (1.15 against 1.26 J/m²). The work functions of 41 faces, nearly all of elements, were 0.31 eV off, and 0.11 eV too low on average. Works between other compounds, and the distance, are unchecked. About a fifth of the library was added after this comparison: most of its magnets, ordered alloys and semimetals, every crystal of over 24 atoms, and those with Pr, Nd or a noble gas.", "properties": {"work of separation": {"bar": "missed, with an error in a change of 1.18 J/m², against a bar of 0.45 and 1.44 for predicting no change", "least_change_taken_as_resolved": "1.45 J/m²"}, "contact potential": {"bar": "missed, with an error in a change of 0.41 eV, against a bar of 0.30 and 0.82 for predicting no change", "least_change_taken_as_resolved": "0.45 eV"}}}, "warnings": ["The 4f electrons of Er are held in the core, as for a trivalent atom.", "Nothing tests whether the two crystals would react, or whether this interface could be grown. Other faces, endings or oxygen contents can give very different values."], "caution": "Some of these results are doubtful; see the notes after them.", "substrate": {"formula": "Bi3Se4", "space_group": "R-3m", "lattice_lengths_A": [4.327, 4.327, 37.874], "face": "(0001)", "cells_in_the_ending": 1, "outer_planes_before_relaxing": "Se, Bi at 1.4 Å", "bare_work_function_eV": 4.68}, "film": {"formula": "ErMg", "space_group": "Pm-3m", "lattice_lengths_A": [3.749, 3.749, 3.749], "face": "(110)", "cells_in_the_ending": 1, "outer_planes_before_relaxing": "ErMg, ErMg at 2.7 Å", "bare_work_function_eV": 3.79}, "fit": "4 cells of ErMg(110) on 5 of Bi₃Se₄(0001), with [001] along [10-10], in 81.1 Å² and 75 atoms; the film is strained by +2.0% and +0.0% in the plane and +0.1% along its normal", "values": {"work_of_separation_J_per_m2": 2.65, "shortest_distance_across_A": 2.52, "contact_potential_eV": -0.9}, "standard_errors": {}, "definitions": {"work_of_separation_J_per_m2": "The energy to part the interface into two relaxed slabs, with the film still strained.", "shortest_distance_across_A": "The shortest distance between an atom of the substrate and one of the film.", "contact_potential_eV": "The film's work function less the substrate's, on the bare faces that join."}, "search": ["the learned potential PET-MAD, with D3's dispersion, relaxed 32 placings, and has a work of separation of 2.61 J/m² for this one", "Bi₃Se₄ ends, before relaxing and in one cell of its face, in Se, Bi at 1.4 Å", "ErMg ends, before relaxing and in one cell of its face, in ErMg, ErMg at 2.7 Å", "the potential has no spin, and was given Y in place of Er"], "other_endings": [], "bonding": "shortest distance across 2.52 Å (Mg–Se, the film's atom first); contacts within 1.17 times their covalent radii and 0.7 Å of both atoms' shortest: Mg–Se 7.4 per nm² at 2.52–2.69 Å, Er–Se 12.3 per nm² at 2.69–2.84 Å, Mg–Bi 1.2 per nm² at 3.19 Å", "structure": {"cell_A": [[0.0, 7.495, 0.0], [-10.818, -3.747, 0.0], [0.0, 0.0, 38.4]], "symbols": "Se Bi Se Bi Se Bi Se Se Bi Se Bi Se Bi Se Se Bi Se Bi Se Bi Se Se Bi Se Bi Se Bi Se Se Bi Se Bi Se Bi Se Er Mg Er Mg Er Mg Er Mg Er Mg Er Mg Er Mg Er Mg Er Mg Er Mg Er Mg Er Mg Er Mg Er Mg Er Mg Er Mg Er Mg Er Mg Er Mg Er Mg", "substrate_atoms": 35, "positions_from_the_learned_potential_A": [[-6.49, 3.75, 7.24], [-8.65, 2.5, 8.63], [-6.49, 1.25, 10.62], [-8.65, -0.0, 12.25], [-8.65, 2.5, 13.73], [-8.71, 1.31, 16.54], [-10.61, 1.26, 18.56], [-2.17, 3.75, 7.24], [-4.33, 2.5, 8.63], [-2.16, 1.25, 10.62], [-4.33, -0.0, 12.25], [-4.3, 2.51, 13.75], [-2.93, 2.77, 17.73], [-6.68, 1.24, 18.46], [-4.33, 0.0, 7.24], [-6.49, -1.25, 8.63], [-4.33, 5.0, 10.62], [-6.49, 3.75, 12.25], [-6.57, -1.25, 13.84], [-5.3, 3.89, 16.25], [-6.82, -2.35, 18.39], [-8.66, 0.0, 7.24], [-10.82, -1.25, 8.63], [-8.65, -2.5, 10.62], [0.0, 0.0, 12.25], [-10.75, -1.27, 13.87], [-8.83, -1.74, 16.14], [-10.55, -2.38, 18.43], [-0.0, 0.0, 7.24], [-2.16, 6.25, 8.63], [-0.0, 5.0, 10.62], [-2.16, 3.75, 12.25], [-2.18, 6.2, 13.73], [-2.87, 5.58, 16.59], [-3.24, -0.57, 19.28], [-5.85, 3.16, 31.02], [-3.14, 1.29, 31.16], [-3.15, 3.17, 28.47], [-5.84, 1.29, 28.41], [-5.85, 3.17, 25.75], [-3.15, 1.29, 25.75], [-3.1, 3.19, 23.21], [-5.8, 1.36, 22.98], [-6.03, 3.21, 20.22], [-3.27, 1.64, 20.61], [-0.44, 3.16, 31.02], [-8.55, -2.45, 31.16], [-8.56, -0.58, 28.47], [-0.44, 1.29, 28.41], [-0.44, 3.17, 25.75], [-8.56, -2.46, 25.75], [-8.53, -0.59, 23.06], [-0.46, 1.24, 23.07], [-0.38, 3.14, 20.46], [-8.65, -2.46, 20.34], [-5.85, -0.58, 31.02], [-3.14, 5.04, 31.16], [-3.15, -0.58, 28.47], [-5.84, 5.04, 28.41], [-5.85, -0.58, 25.75], [-3.15, 5.04, 25.75], [-3.16, -0.61, 23.02], [-5.81, 4.98, 23.0], [-5.86, -0.6, 20.34], [-3.18, 4.66, 20.46], [-0.44, 6.91, 31.02], [-8.55, 1.29, 31.16], [-8.56, 3.17, 28.47], [-0.44, 5.04, 28.41], [-0.44, 6.91, 25.75], [-8.56, 1.29, 25.75], [-8.56, 3.18, 23.03], [-0.43, 5.09, 23.04], [-0.57, 6.98, 20.26], [-8.61, 1.3, 20.36]], "relaxed_positions_A": [[-6.49, 3.75, 7.24], [-8.65, 2.5, 8.63], [-6.49, 1.25, 10.62], [-8.65, 0.0, 12.25], [-8.64, 2.5, 13.74], [-8.67, 1.2, 16.48], [-10.57, 1.29, 18.58], [-2.17, 3.75, 7.24], [-4.33, 2.5, 8.63], [-2.16, 1.25, 10.62], [-4.33, 0.0, 12.25], [-4.3, 2.5, 13.77], [-2.79, 2.92, 17.66], [-6.64, 1.28, 18.54], [-4.33, 0.0, 7.24], [-6.49, -1.25, 8.63], [-4.33, 5.0, 10.62], [-6.49, 3.75, 12.25], [-6.56, -1.25, 13.85], [-5.29, 3.83, 16.28], [-6.72, -2.34, 18.48], [-8.66, 0.0, 7.24], [-10.82, -1.25, 8.63], [-8.65, -2.5, 10.62], [0.0, 0.0, 12.25], [-10.73, -1.29, 13.88], [-8.76, -1.79, 16.11], [-10.52, -2.4, 18.46], [-0.0, 0.0, 7.24], [-2.16, 6.25, 8.63], [-0.0, 5.0, 10.62], [-2.16, 3.75, 12.25], [-2.17, 6.18, 13.76], [-2.95, 5.72, 16.55], [-3.2, -0.54, 19.38], [-5.87, 3.18, 30.96], [-3.16, 1.31, 31.09], [-3.17, 3.18, 28.4], [-5.86, 1.31, 28.35], [-5.87, 3.18, 25.68], [-3.17, 1.31, 25.68], [-3.15, 3.2, 23.18], [-5.84, 1.34, 22.99], [-6.06, 3.22, 20.32], [-3.24, 1.68, 20.57], [-0.46, 3.18, 30.96], [-8.57, -2.44, 31.09], [-8.58, -0.57, 28.4], [-0.45, 1.31, 28.35], [-0.46, 3.18, 25.68], [-8.57, -2.44, 25.68], [-8.56, -0.59, 23.05], [-0.5, 1.29, 23.02], [-0.34, 3.15, 20.41], [-8.62, -2.46, 20.36], [-5.87, -0.57, 30.96], [-3.16, 5.06, 31.09], [-3.17, -0.57, 28.4], [-5.86, 5.06, 28.35], [-5.87, -0.57, 25.68], [-3.17, 5.05, 25.68], [-3.17, -0.6, 22.96], [-5.85, 5.02, 23.01], [-5.85, -0.57, 20.34], [-3.16, 4.66, 20.43], [-0.46, 6.93, 30.96], [-8.57, 1.31, 31.09], [-8.58, 3.18, 28.4], [-0.45, 5.06, 28.35], [-0.46, 6.93, 25.68], [-8.57, 1.31, 25.68], [-8.59, 3.19, 23.03], [-0.47, 5.07, 22.99], [-0.51, 6.98, 20.28], [-8.6, 1.32, 20.38]], "largest_force_eV_per_A": 0.046}, "notes_on_the_results": {"known_limit": "The crystals have begun to react or mix, which the values include, where atoms have lost at least half of their shortest bonds to their own crystal and are bonded to the other: 2 Se of Bi₃Se₄ (from Bi to Mg) and 1 Bi of Bi₃Se₄ (from Se to Mg). Where our DFT code holds a lanthanide's 4f shell in the core, it uses pslibrary's PAW files with an added f projector. That projector was set by agreement with VASP, so a repeat in VASP isn't wholly independent.", "warnings": ["The interface has rearranged, moving an atom of Se in Bi₃Se₄ by 4.0 Å. The work includes that, and another search could end elsewhere."]}, "run_times": ["structure search with the learned potential PET-MAD and D3 (75 atoms): 104 s on 16 vCPUs (Intel Xeon).", "r²SCAN+rVV10 relaxation of a slab in our DFT code, 3 runs (35 to 75 atoms): 26 to 99 s each on 16 vCPUs (AMD EPYC).", "r²SCAN+rVV10 single point of a slab in our DFT code, 3 runs (35 to 75 atoms): 20 to 161 s each on 16 vCPUs (AMD EPYC, Intel Xeon)."]}